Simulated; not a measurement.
{"material": "amorphous SiO₂/largely crystalline HfO₂ with an oxide layer of 75% P and 25% Li", "family": "dipole layers between amorphous silica and largely crystalline hafnia", "design": {"dopant": "Li", "codopant": "P", "share": 75}, "added_cations_1e14_per_cm2": {"Li": 1.81, "P": 5.44}, "method": "Learned potentials made this structure. NEP89 quenched the two films, and PET-MAD relaxed them, and then, with every mass set to 25 u, melted the middle of the stack at 5000 K, held it at 3200 K for 4.5 ps, cooled it to 1400 K in 9 ps and then to 100 K, and relaxed it. r²SCAN at 500 eV (PAW, Γ point, dipole correction) then relaxed it for up to 12 steps, towards 0.12 eV/Å. Atoms tagged 0 stayed where the potentials put them, and those tagged 2 moved as one body. The undoped stacks' and crystalline oxides' values were calculated beforehand in the DFT code, with the same PAW files. A threshold shift is the vacuum step of a blank, which is the same stack with a layer of HfO₂, less this stack's. In trials with P alone, no chain of bonds joined the silica to the hafnia in 3 of 16 cells. The shift of such a cell is that of two separate faces with the oxide between them, and not of a bonded gate stack.", "check_against_measurements": "This method missed its check: for six elements, differences between mean shifts were 0.32 V off, where 0.25 was allowed and predicting no change gives 0.44. That supports a large change's direction, and not its size. The other quantities are unchecked. No measured shift was compared for Li. No measured shift was compared for P.", "limits": "There is no silicon channel, gate metal or fixed charge, and the layer was put at the interface by hand. The potentials have no explicit long-range electrostatics. PET-MAD's energies favour large dipoles more than r²SCAN's do, so it probably exaggerates differences between layers. The slab's free faces can set its gap. The melt's height is fixed by an assumed volume for each oxide, which the added thickness mostly repeats.", "note": "This is one small glass. Its step scatters from glass to glass by 0.6 to 1.2 V, depending on the layer, so only the mean of many is a prediction. A state's shares are as the DFT code divides it among the atoms, and another division would give other shares.", "zero_of_the_shifts": "The blank only adds HfO₂ to HfO₂, which should shift nothing, yet its vacuum step lies 0.26 ± 0.05 V from that of the stack with no layer, for an unknown cause. So the zero of these shifts is unsure by about that much, and those from the blank were mostly more negative than the measured ones.", "threshold_shift_of_all_cells_V": {"mean": -0.681, "standard_error": 0.123, "cells": 127, "mean_from_the_stack_with_no_layer": -0.417}, "r2SCAN": {"vacuum_step_hafnia_less_silica_eV": -2.796, "slab_gap_eV": 3.058, "highest_filled_state_shares": {"O": 0.94, "Si": 0.01, "Hf": 0.0, "P": 0.04, "Li": 0.0}, "lowest_empty_state_shares": {"O": 0.4, "Si": 0.0, "Hf": 0.6, "P": 0.0, "Li": 0.0}, "threshold_shift_V": 0.942, "largest_force_left_eV_per_angstrom": 0.088, "dopants": {"Li": {"effective_coordination_number": 3.16, "oxygen_bond_angstrom": 1.969, "share_of_its_oxygens_on_Si": 0.14, "share_of_its_oxygens_on_Hf": 0.57}, "P": {"effective_coordination_number": 3.86, "oxygen_bond_angstrom": 1.538, "share_of_its_oxygens_on_Si": 0.12, "share_of_its_oxygens_on_Hf": 0.75}}, "Si_O_Si_bridges": 46, "oxygens_on_one_Si": 4, "O_O_bonds": 0}, "structure_from_the_learned_potentials": {"cell_angstrom": [10.5, 10.5, 30.0], "elements": "O O O O O O O O O O Si O O Si O Si O Si Si Si O O Si O Si Si O O O O O O O O O Si Si Si Si O O O O Si Si Si Si O O O O O O Si O Si Si Si O Si Si O O O Si O O O O O O O Hf O O Hf O O O Hf Hf O Hf O Hf Hf Hf Hf O Hf O O Hf O O O Hf Hf Hf O O O O O O O O O O O O Hf Hf O Hf Hf O O O Hf O O Hf O O O O O Hf O O O O O O Hf O O Hf O O O O Hf P O O O Li O O O O O O O P O P Li O O O P O P P O", "tags": "000000101001100110010111001110000001011111110011010100101011101010111111111211222211112211212122112222211112221211221211111121212122122122112222111111111111111111111111", "positions_angstrom": [[5.554, 1.892, 6.395], [6.562, 4.452, 5.887], [10.26, 9.547, 7.832], [0.335, 1.472, 8.951], [4.855, 10.169, 7.759], [3.696, 0.195, 5.419], [1.999, 5.022, 12.632], [0.95, 10.071, 5.505], [1.749, 9.403, 12.944], [6.982, 8.707, 7.86], [5.445, 3.518, 6.689], [3.479, 7.532, 13.611], [7.246, 0.017, 11.994], [2.313, 3.588, 6.323], [0.058, 5.784, 8.098], [3.444, 6.818, 9.367], [5.93, 5.809, 16.467], [0.138, 5.9, 6.483], [1.889, 1.726, 8.555], [5.027, 7.942, 13.354], [4.656, 7.613, 8.664], [1.995, 7.636, 9.308], [2.466, 8.684, 14.212], [8.158, 4.021, 9.867], [2.177, 0.62, 5.879], [10.296, 10.442, 9.161], [9.948, 4.176, 12.045], [2.076, 1.197, 11.969], [8.336, 2.206, 11.618], [8.821, 9.131, 5.802], [3.919, 3.954, 6.231], [5.776, 3.847, 8.279], [0.394, 7.495, 6.134], [2.238, 0.575, 7.487], [6.264, 9.827, 5.619], [5.717, 10.321, 11.525], [7.304, 8.705, 6.247], [3.328, 1.796, 11.133], [1.249, 6.163, 9.105], [8.434, 7.597, 11.921], [8.857, 0.13, 9.906], [6.135, 5.52, 10.292], [3.633, 6.203, 10.87], [3.377, 4.85, 11.792], [7.601, 5.665, 6.329], [6.919, 4.729, 9.083], [8.644, 0.642, 11.458], [4.79, 1.174, 11.515], [7.612, 5.646, 7.951], [2.723, 5.541, 8.595], [9.173, 5.46, 5.882], [10.025, 0.407, 12.283], [2.057, 3.175, 7.87], [10.387, 9.056, 6.29], [0.826, 9.887, 10.35], [5.102, 0.3, 6.275], [6.106, 5.443, 11.94], [5.566, 8.991, 8.625], [3.256, 3.408, 11.081], [1.035, 10.428, 11.894], [8.493, 3.774, 11.455], [7.103, 7.134, 5.792], [5.997, 6.878, 12.683], [1.957, 2.213, 5.456], [0.515, 5.386, 12.077], [1.336, 4.87, 5.973], [5.74, 9.565, 10.097], [7.408, 4.592, 12.35], [4.788, 4.705, 12.564], [0.675, 5.737, 10.52], [3.042, 1.411, 9.607], [4.993, 9.323, 12.551], [4.736, 2.833, 19.225], [10.025, 2.88, 19.599], [8.463, 6.806, 20.943], [1.368, 7.227, 23.049], [6.506, 1.733, 18.916], [8.066, 4.225, 20.448], [8.368, 5.861, 24.525], [10.119, 4.562, 24.154], [4.871, 1.978, 23.052], [4.871, 5.858, 24.521], [9.905, 5.093, 20.636], [8.258, 1.652, 20.9], [1.434, 2.754, 18.837], [8.5, 8.105, 19.076], [6.617, 9.811, 24.151], [6.621, 4.565, 24.152], [10.244, 6.23, 16.417], [6.68, 0.284, 20.374], [6.617, 8.338, 22.759], [1.298, 4.629, 20.746], [1.368, 1.976, 23.053], [3.582, 9.685, 15.033], [1.367, 8.667, 24.574], [8.366, 0.609, 24.528], [5.064, 8.168, 19.024], [10.058, 0.748, 20.499], [10.116, 9.812, 24.152], [3.119, 3.088, 22.768], [10.119, 3.088, 22.766], [8.365, 8.668, 24.571], [4.872, 3.418, 24.578], [0.869, 4.547, 17.892], [2.791, 8.795, 19.269], [4.79, 6.946, 20.858], [4.916, 4.323, 20.733], [4.865, 0.609, 24.524], [10.119, 8.338, 22.762], [3.118, 8.339, 22.762], [3.215, 1.425, 18.849], [8.368, 7.226, 23.047], [3.188, 5.434, 20.46], [1.468, 8.148, 15.319], [4.868, 7.227, 23.047], [3.12, 4.562, 24.154], [1.463, 1.704, 20.866], [1.369, 5.857, 24.522], [6.751, 6.997, 19.048], [6.549, 5.609, 20.474], [8.576, 8.431, 17.151], [8.922, 4.195, 17.314], [10.009, 8.197, 15.718], [3.014, 3.886, 19.218], [8.369, 3.419, 24.578], [8.673, 9.745, 20.312], [10.116, 5.809, 22.566], [4.821, 1.612, 20.92], [8.369, 1.976, 23.054], [6.352, 4.411, 18.616], [1.368, 3.416, 24.581], [3.111, 0.56, 22.567], [4.377, 6.012, 18.479], [3.118, 5.811, 22.568], [10.114, 0.56, 22.568], [3.138, 0.25, 20.466], [4.868, 8.666, 24.575], [6.616, 0.56, 22.568], [8.136, 2.981, 18.769], [6.72, 9.423, 18.838], [1.365, 0.608, 24.526], [6.62, 5.81, 22.564], [6.621, 3.089, 22.764], [3.117, 9.814, 24.152], [10.064, 5.229, 17.51], [1.622, 7.164, 20.772], [4.878, 9.658, 20.463], [5.81, 10.499, 16.045], [7.015, 6.866, 15.486], [8.844, 1.283, 17.629], [10.352, 10.267, 16.27], [9.724, 8.832, 13.815], [4.558, 8.6, 17.112], [4.564, 3.744, 17.23], [8.568, 6.948, 14.509], [0.008, 6.622, 12.987], [1.415, 8.441, 19.898], [0.694, 2.108, 16.948], [9.175, 7.516, 13.184], [7.369, 10.287, 17.098], [9.596, 6.012, 18.82], [0.237, 8.283, 18.989], [1.222, 9.667, 20.846], [5.262, 5.059, 17.537], [0.457, 0.505, 18.664], [4.904, 9.351, 15.812], [10.326, 0.889, 17.261], [5.646, 8.269, 14.872]]}, "structure_after_r2SCAN": {"cell_angstrom": [10.5, 10.5, 30.0], "elements": "O O O O O O O O O O Si O O Si O Si O Si Si Si O O Si O Si Si O O O O O O O O O Si Si Si Si O O O O Si Si Si Si O O O O O O Si O Si Si Si O Si Si O O O Si O O O O O O O Hf O O Hf O O O Hf Hf O Hf O Hf Hf Hf Hf O Hf O O Hf O O O Hf Hf Hf O O O O O O O O O O O O Hf Hf O Hf Hf O O O Hf O O Hf O O O O O Hf O O O O O O Hf O O Hf O O O O Hf P O O O Li O O O O O O O P O P Li O O O P O P P O", "tags": "000000101001100110010111001110000001011111110011010100101011101010111111111211222211112211212122112222211112221211221211111121212122122122112222111111111111111111111111", "positions_angstrom": [[5.554, 1.892, 6.395], [6.562, 4.452, 5.887], [10.26, 9.547, 7.832], [0.335, 1.472, 8.951], [4.855, 10.169, 7.759], [3.696, 0.195, 5.419], [2.009, 4.924, 12.639], [0.95, 10.071, 5.505], [1.621, 9.341, 12.922], [6.982, 8.707, 7.86], [5.445, 3.518, 6.689], [3.376, 7.461, 13.488], [7.247, -0.08, 12.021], [2.313, 3.588, 6.323], [0.058, 5.784, 8.098], [3.444, 6.808, 9.361], [5.754, 5.493, 16.23], [0.138, 5.9, 6.483], [1.889, 1.726, 8.555], [4.919, 7.901, 13.277], [4.656, 7.613, 8.664], [1.97, 7.585, 9.375], [2.317, 8.543, 14.133], [8.138, 3.987, 9.866], [2.177, 0.62, 5.879], [10.296, 10.442, 9.161], [9.939, 4.044, 12.021], [2.103, 1.143, 11.986], [8.223, 2.153, 11.618], [8.821, 9.131, 5.802], [3.919, 3.954, 6.231], [5.776, 3.847, 8.279], [0.394, 7.495, 6.134], [2.238, 0.575, 7.487], [6.264, 9.827, 5.619], [5.715, 10.291, 11.52], [7.304, 8.705, 6.247], [3.34, 1.756, 11.127], [1.276, 6.102, 9.085], [8.377, 7.277, 11.681], [8.852, 0.116, 9.91], [6.138, 5.522, 10.288], [3.641, 6.154, 10.857], [3.387, 4.802, 11.777], [7.601, 5.665, 6.329], [6.919, 4.729, 9.083], [8.613, 0.608, 11.458], [4.813, 1.154, 11.504], [7.612, 5.646, 7.951], [2.759, 5.553, 8.536], [9.173, 5.46, 5.882], [10.006, 0.422, 12.283], [2.057, 3.175, 7.87], [10.387, 9.056, 6.29], [0.816, 9.878, 10.346], [5.102, 0.3, 6.275], [6.11, 5.416, 11.92], [5.566, 8.991, 8.625], [3.277, 3.364, 11.063], [1.007, 10.425, 11.88], [8.46, 3.712, 11.445], [7.103, 7.134, 5.792], [5.966, 6.836, 12.717], [1.957, 2.213, 5.456], [0.537, 5.23, 12.022], [1.336, 4.87, 5.973], [5.752, 9.551, 10.097], [7.4, 4.552, 12.354], [4.799, 4.67, 12.552], [0.761, 5.508, 10.466], [3.027, 1.371, 9.612], [4.929, 9.294, 12.512], [4.54, 2.471, 18.976], [9.822, 2.561, 19.407], [8.273, 6.432, 20.742], [1.173, 6.828, 22.835], [6.326, 1.401, 18.726], [7.878, 3.861, 20.246], [8.173, 5.462, 24.311], [9.923, 4.162, 23.94], [4.675, 1.578, 22.838], [4.675, 5.459, 24.307], [9.727, 4.721, 20.403], [8.074, 1.282, 20.703], [1.239, 2.438, 18.657], [8.316, 7.756, 18.856], [6.421, 9.411, 23.937], [6.426, 4.166, 23.938], [10.047, 5.917, 16.212], [6.486, -0.064, 20.16], [6.422, 7.939, 22.545], [1.125, 4.223, 20.515], [1.172, 1.577, 22.839], [3.382, 9.541, 15.01], [1.172, 8.268, 24.36], [8.171, 0.209, 24.314], [4.884, 7.814, 18.845], [9.862, 0.378, 20.284], [9.921, 9.413, 23.938], [2.924, 2.688, 22.553], [9.923, 2.689, 22.552], [8.17, 8.268, 24.357], [4.676, 3.019, 24.364], [0.669, 4.252, 17.725], [2.601, 8.416, 19.104], [4.598, 6.569, 20.659], [4.725, 3.95, 20.497], [4.67, 0.209, 24.31], [9.923, 7.938, 22.548], [2.923, 7.94, 22.548], [3.014, 1.077, 18.647], [8.172, 6.827, 22.832], [3.009, 5.061, 20.228], [1.306, 7.91, 15.18], [4.672, 6.827, 22.833], [2.924, 4.162, 23.94], [1.269, 1.334, 20.662], [1.174, 5.458, 24.308], [6.573, 6.65, 18.85], [6.37, 5.243, 20.25], [8.439, 8.173, 16.962], [8.749, 3.855, 17.085], [9.835, 7.906, 15.496], [2.84, 3.558, 18.948], [8.174, 3.02, 24.364], [8.494, 9.385, 20.106], [9.92, 5.41, 22.352], [4.616, 1.248, 20.702], [8.173, 1.576, 22.839], [6.199, 4.087, 18.384], [1.172, 3.016, 24.367], [2.916, 0.161, 22.353], [4.219, 5.667, 18.262], [2.923, 5.412, 22.353], [9.919, 0.16, 22.354], [2.942, -0.114, 20.25], [4.673, 8.267, 24.361], [6.42, 0.161, 22.353], [7.948, 2.65, 18.535], [6.538, 9.07, 18.65], [1.17, 0.208, 24.312], [6.425, 5.411, 22.35], [6.426, 2.69, 22.55], [2.922, 9.414, 23.938], [9.868, 4.91, 17.294], [1.396, 6.781, 20.568], [4.69, 9.303, 20.272], [5.564, 10.347, 16.094], [6.747, 6.445, 14.994], [8.673, 0.946, 17.464], [10.172, 9.992, 16.04], [9.519, 8.64, 13.612], [4.327, 8.343, 17.002], [4.419, 3.405, 17.0], [8.459, 6.681, 14.273], [-0.014, 6.51, 12.853], [1.217, 8.075, 19.708], [0.503, 1.811, 16.774], [9.08, 7.291, 12.966], [7.23, 9.954, 16.915], [9.361, 5.675, 18.606], [0.054, 7.929, 18.782], [1.017, 9.295, 20.657], [5.104, 4.728, 17.301], [0.289, 0.163, 18.457], [4.7, 9.191, 15.774], [10.155, 0.574, 17.063], [5.49, 8.178, 14.821]]}, "run_times": ["melt and quench of 2 cells with the learned potential PET-MAD, 64 runs (168 atoms): 2,181 to 4,657 s each on 4 vCPUs (AMD EPYC, Intel Xeon).", "r²SCAN relaxation, 128 runs (168 atoms): 106 to 568 s each on 16 vCPUs (AMD EPYC, Intel Xeon).", "HSE06 single point, 4 runs (168 atoms): 390 to 736 s each on 16 vCPUs (AMD EPYC, Intel Xeon)."]}